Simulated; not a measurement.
{"formula": "BaAu3Al2", "space_group": "Cmcm", "property": "plasma frequency and Fermi velocity", "method": {"name": "r²SCAN", "program": "The DFT code and BoltzTraP2 26.3.1", "known_error": "In our tests on 28 metals, its plasma frequencies missed the measured ones by 13% in the median and were mostly too high, most of all in the magnets Fe and FeSn, at 1.7 and 2.6 times the measured."}, "notes": ["BoltzTraP2 interpolated the bands from 943 irreducible k-points. The sums over the Fermi surface are at 300 K, without spin–orbit coupling. The plasma frequency is Drude's, unscreened. All electrons are taken to have one mean free path λ, which isn't calculated. Correlations that make electrons heavier are left out."], "structure": {"cell": {"a": 11.115, "b": 8.397, "c": 5.591}, "sites": [["Ba", "4c", 0, 0.1689, 0.25], ["Au", "4c", 0, 0.5759, 0.25], ["Au", "8g", 0.197, 0.7907, 0.25], ["Al", "8e", 0.3054, 0, 0]], "relaxed_in": "r²SCAN", "starting_structure": "a calculated one from the Alexandria database"}, "values": {"plasma_frequency_eV": 3.48, "rms_fermi_velocity_1e5_m_per_s": 4.77, "resistivity_times_mean_free_path_1e-16_ohm_m2": 21.3, "lowest_plasma_frequency_eV": 2.86, "highest_plasma_frequency_eV": 3.76, "resistivity_times_mean_free_path_along_best_axis_1e-16_ohm_m2": 17.4, "resistivity_times_mean_free_path_along_worst_axis_1e-16_ohm_m2": 30.0}, "ground_state": {"method": "r²SCAN", "program": "dft", "energy_above_hull_meV_per_atom": 0, "magnetic_order": "none"}, "notes_on_the_results": {"notes": ["The plasma frequency is 3.76 eV along c, 3.75 along b and 2.86 along a, with a root mean square of 3.48. On their own k-mesh, these sums have 0.44 states per eV and atom at the Fermi level.", "The resistivity times λ is 17.4 × 10⁻¹⁶ Ω m² along c, 20.2 along b and 30.0 along a, with a harmonic mean of 21.3."]}, "run_times": {"this_property": ["r²SCAN single point with band energies, 7 runs (12 atoms, 192 k-points): from 10 s (bands at 58 k-points) to 37 s (bands at 943 k-points) on 16 vCPUs (AMD EPYC), summing to 2.8 min.", "BoltzTraP2, band interpolation and Boltzmann transport, 4 runs (12 atoms, 6 bands): from 5 s (58 irreducible k-points) to 10 s (943 irreducible k-points) on 4 vCPUs (AMD EPYC), summing to 27 s.", "Together these used 46 vCPU-minutes."]}}